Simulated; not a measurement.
{"formula": "NbMn2Pd9", "space_group": "P4/mmm", "property": "electric field gradients and quadrupole couplings", "method": {"name": "r²SCAN", "program": "our DFT code", "known_error": "In our tests on 74 crystals, none a known magnet or with a U, 83 quadrupole couplings lay typically 10% from the measured ones, but small ones can be far off, and in four salts with nearly degenerate d orbitals Fe's Mössbauer splittings were mostly 1.6 to 3 times too large."}, "notes": ["The gradients are for atoms at rest. Vzz is the tensor's principal value of largest size. A coupling is the size of eQVzz/h, for the isotope's tabulated quadrupole moment Q (Stone, IAEA, INDC(NDS)-0833, 2021). A site's number counts its element's sites in the structure's order.", "The gradients are those of the magnetic state, whose order, uneven filling of the orbitals or slight distortion can give a site a gradient or an asymmetry that the structure's symmetry forbids. Where it makes a site's atoms differ, the largest is given. An NQR line leaves out the hyperfine field of that order, which would split it.", "The remaining notes are on the crystal's structure and ground state.", "r²SCAN can give a metal moments that are too large, or that the real one lacks, and can choose the wrong order."], "caution": "Some of these results are doubtful; see the notes after them.", "values": {"sites": {"Nb": {"Vzz_1e21_V_per_m2": -0.55, "asymmetry": 0.0, "Vzz_axis": "along c", "isotope": "93Nb", "quadrupole_coupling_size_MHz": 4.24, "highest_NQR_line_MHz": 0.707}, "Mn": {"Vzz_1e21_V_per_m2": 0.51, "asymmetry": 0.0, "isotope": "55Mn", "quadrupole_coupling_size_MHz": 4.08, "highest_NQR_line_MHz": 1.22}, "Pd1": {"Vzz_1e21_V_per_m2": -9.07, "asymmetry": 0.0, "isotope": "105Pd", "quadrupole_coupling_size_MHz": 145, "highest_NQR_line_MHz": 43.4}, "Pd2": {"Vzz_1e21_V_per_m2": 3.05, "asymmetry": 0.54, "isotope": "105Pd", "quadrupole_coupling_size_MHz": 48.7, "highest_NQR_line_MHz": 13.9}, "Pd3": {"Vzz_1e21_V_per_m2": -3.08, "asymmetry": 0.0, "isotope": "105Pd", "quadrupole_coupling_size_MHz": 49.1, "highest_NQR_line_MHz": 14.7}, "Pd4": {"Vzz_1e21_V_per_m2": -6.83, "asymmetry": 0.04, "isotope": "105Pd", "quadrupole_coupling_size_MHz": 109, "highest_NQR_line_MHz": 32.7}}}, "structure": {"cell": {"a": 3.918, "c": 11.745}, "sites": [["Nb", "1a", 0, 0, 0], ["Mn", "2g", 0, 0, 0.3386], ["Pd", "1c", 0.5, 0.5, 0], ["Pd", "2e", 0, 0.5, 0.5], ["Pd", "2h", 0.5, 0.5, 0.3315], ["Pd", "4i", 0, 0.5, 0.1638]], "relaxed_in": "r²SCAN", "starting_structure": "a calculated one from the Alexandria database"}, "ground_state": {"method": "r²SCAN", "program": "our DFT code", "energy_above_hull_meV_per_atom": 14, "magnetic_order": "antiferromagnetic", "kind_of_order_is_decided_in_this_method": false}, "notes_on_the_results": {"notes": ["At Nb, a coarser mesh of k-points changes the gradient by 5%.", "By Löwdin's projections, Nb's d orbitals hold 4.02 electrons, and dxy + dx²−y² − (dxz + dyz)/2 − dz² is −0.01, with z along the axis of Vzz. These counts move charge from anions to cations, so they compare only between sites with like neighbours, and to about 0.03 electron. A positive imbalance makes Vzz more positive, but uneven p orbitals, which aren't counted, often outweigh it.", "The gradient at Pd1, Pd2, Pd3 and Pd4 is what is left of large parts that cancel. In our repeats of gradients over 0.3 × 10²¹ V/m² that passed our other checks, our DFT code's and VASP's sizes differed by over a quarter at 3 of 36 sites of Pd and 12 of 55 of Pt.", "At Mn, Pd1, Pd2, Pd3 and Pd4, a coarser mesh of k-points may change the gradient by up to a quarter, or by 0.04 × 10²¹ V/m² where it is small.", "The remaining notes are on the crystal's structure and ground state.", "The magnetic order is undecided, since the lowest states are too close to rank with confidence."]}, "run_times": {"this_property": ["Our DFT code, r²SCAN single point with electric field gradients, 2 runs (12 atoms, spin-polarised): 30 s (486 k-points) and 93 s (1,024 k-points) on 16 vCPUs (AMD EPYC).", "Our DFT code, r²SCAN single point (12 atoms, 486 k-points, spin-polarised): 71 s on 16 vCPUs (AMD EPYC).", "Together these used 52 vCPU-minutes."]}}